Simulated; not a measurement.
{"formula": "MgV2O2(BO3)", "space_group": "Pbam", "property": "magnetic ground state among collinear orders", "method": {"name": "r²SCAN+U (U = 1 eV on V)", "program": "dft", "known_error": "On oxides and halides with a U in our tests, it told rightly whether a magnet has a net moment or is an antiferromagnet in 158 of 184, missed measured ordered moments by 0.3 μB on average, and gave an order to 10 of 11 that really have none. Its competing phases and elements may have used any of our builds. Put on one zero, their energies agreed within 0.13 meV per atom in nine of ten, but about one magnetic run in fifty ended in another state."}, "notes": ["The moments are spins alone, and a site's is that within a sphere whose radius is about 0.4 of its atom's shortest bond.", "A label such as V1 counts that element's sites, in the structure's order.", "In our tests on oxides, the gap in r²SCAN with a U missed measured ones by 0.5 eV on average, and was about as often too wide as too narrow."], "caution": "Some of these results are doubtful; see the notes after them.", "structure": {"cell": {"a": 9.303, "b": 12.415, "c": 3.015}, "sites": [["Mg", "4g", 0.0019, 0.2785, 0], ["V", "2a", 0, 0, 0], ["V", "2d", 0, 0.5, 0.5], ["V", "4h", 0.2434, 0.1128, 0.5], ["B", "4h", 0.2269, 0.858, 0.5], ["O", "4g", 0.1116, 0.1436, 0], ["O", "4g", 0.1128, 0.5783, 0], ["O", "4h", 0.1249, 0.3554, 0.5], ["O", "4h", 0.1487, 0.7634, 0.5], ["O", "4h", 0.1547, 0.9556, 0.5]], "relaxed_in": "r²SCAN+U (U = 1 eV on V)", "starting_structure": "a guess, made by putting other elements into another crystal's structure, and relaxing or resizing it with learned potentials"}, "values": {"magnetic_order": "antiferromagnetic", "kind_of_order_is_decided_in_this_method": true, "net_moment_μB_per_formula_unit": 0.0, "site_moments_μB": {"V1": [2.1, -2.1], "V2": [1.96, -1.96], "V3": [1.62, -1.62]}, "list_of_orders": [{"order": "the ground state's order (spins opposed in none of the V2–V3 pairs at 2.75 Å, all of the V1–V1 pairs at 3.04 Å, half of the V1–V3 pairs at 3.10 Å, all of the V2–V3 pairs at 4.10 Å and all at 5.30 Å)", "energy_meV_per_magnetic_atom": -58}, {"order": "spins opposed in none of the V2–V3 pairs at 2.75 Å, all of the V1–V1 pairs at 3.04 Å, half of the V1–V3 pairs at 3.10 Å, all of the V2–V3 pairs at 4.10 Å and none at 5.30 Å", "energy_meV_per_magnetic_atom": -58}, {"order": "spins opposed in all of the V2–V3 pairs at 2.75 Å, all of the V1–V1 pairs at 3.04 Å, half of the V1–V3 pairs at 3.10 Å, none of the V2–V3 pairs at 4.10 Å and half at 5.30 Å", "energy_meV_per_magnetic_atom": -21}, {"order": "parallel spins", "energy_meV_per_magnetic_atom": 0}]}, "ground_state": {"method": "r²SCAN+U", "program": "dft", "energy_above_hull_meV_per_atom": 0}, "notes_on_the_results": {"notes": ["By their coarse meshes of k-points, the list's energies can be several meV off.", "Spins are parallel out to 2.77 Å, and opposed in all of the V1–V1 pairs at 3.02 Å and in all of the V2–V2 pairs at 3.02 Å. The pairs that O bridges at over 140° are V–O–V at 4.09 Å (163°), all opposed.", "This is the lowest state found from 52 collinear starts. The list's distances and energies, per V, are from rougher runs with fewer k-points, on the structure relaxed from parallel spins. With the two compared states relaxed and with the full k-points, this state lies 75 meV per V below parallel spins. The list leaves out further states, from −20 up. In the list, the state at 0 is a metal.", "In its magnetic order, a distortion shifts atoms by up to 0.09 Å, which is averaged out in the structure that is given.", "The electrons with a U may settle in several states, and this is the lowest that a search found in this cell."]}}